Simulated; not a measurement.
{"property": "local vibrational modes of a defect", "host": "bulk 2H-MoS₂", "formula": "MoS2", "defect": "C on a site of S paired with F on a site of S", "symbol": "C_S–F_S", "charge": "0", "space_group_of_the_host": "P6_3/mmc", "series": ["Local modes of C on a site of S paired with another defect, in bulk 2H-MoS₂", "Local modes of C_S–F_S in bulk 2H-MoS₂, by charge", "Local modes of C_S–F_S(0) across hosts"], "method": "Every value is calculated by DFT, and not measured, in the plane-wave PAW program VASP 6.6.1, and is in the meta-GGA r²SCAN unless it's under another method's name. The cell has 72 sites, on the measured lattice (Physical Review B 65, 0921051, 2002), with one mean-value k-point, a cutoff of 500 eV and the PAW files C_GW_new, F_GW_new, Mo_sv_GW and S_GW. Each run began with a rough one in PBEsol. The form and spin that it starts from were the lowest at this charge in HSE06, in a search of many sites, shapes and spins in our DFT code, on an earlier build, in which this charge is stable for some Fermi levels. That leaves out states whose carrier spreads into the host's bands. Such a search misses a lower form in about 4% of cases. r²SCAN relaxed that start, and moved each light atom (C#1 and F#2) by ±0.02 Å along three axes. The other force constants began as the perfect supercell's in r²SCAN, with guessed springs for new bonds. Those that a local mode needs were then calculated, by further moves along it, until at least 95% of it lay along calculated moves. That analysis is by our own code. To compare methods, the screened hybrid HSE06 and the GGAs PBEsol and RPBE were each set to relax the defect in that cell, and to move it there along the highest of those modes, up to three (only the highest of a degenerate set), allowing for a small change in their shape. All keep that one lattice. Each method's own would change its values. There is no dispersion term, spin–orbit coupling, temperature or zero-point expansion of the lattice.", "lab_check": "For modes of heavier atoms, r²SCAN passed a check against 45 measured lines in semiconductors, with none in an oxide. It found no mode for one. Its harmonic values of the rest were 2.0% off on average and 9% at worst, and its changes between defects in one host were 8% off, with the right sign in 269 of the 270 that were over 3%. HSE06 was about 2% off, and PBEsol and RPBE 3 to 4% too low. Over both H and heavier atoms, 45 isotope shifts were 4.6% off. Most of the measured lines were read in abstracts, reviews and tables, and no mode in a gap of the host's bands was among them.", "known_error": "In 95 defects in oxides, nitrides and other crystals with wide gaps, a cell of about twice this size changed local modes by 0.5% on average and 2.6% at most, but for one that relaxed otherwise. A 2×2×2 k-mesh changed those of about 120 defects by 0.2% on average and 3% at most. Harder PAW files at 950 eV changed 115 defects' modes by 0.5% on average and 7% at most. Moving every atom changed three defects' by at most 0.2%. A mode near a band's edge can count as local in one cell and not in another, and one can be missed if it's weakly localised, above all in a gap, or if it lies mostly on a displaced neighbour. Under 1,000 cm⁻¹ HSE06's values, which come from its forces, are now and then rough. ", "definitions": "A local mode here lies outside the perfect crystal's phonon bands (over 1% above their top, or in a gap and 2.5% clear of them), and has at least 30% of its kinetic energy on the light atoms and their neighbours. The defect's other atoms may have modes of their own, which are given apart, and only where they were calculated and lie over 2% above the bands. The point group is that of the atoms within about 3 Å of the defect, to 0.05 Å. Modes that it makes degenerate are given as one, at their mean, since the cell's shape and its k-points can split them, and can lower the point group too. Wavenumbers are harmonic unless they're called anharmonic, and are for each element's commonest isotope. Whether a mode shows in infrared absorption or Raman scattering isn't calculated. A light atom's force constants and own wavenumbers are with every other atom held, along its three principal axes, and aren't lines of a spectrum. Its quartiles are those of the wavenumbers among which its kinetic energy along that axis is shared once all atoms move. Inside the host's bands these are rough, since they rest mostly on the perfect crystal's force constants, and are no sharp lines. A small v is a vacancy.", "structure_in_r²SCAN": {"shape": "One C lies 0.60 Å from a 3-fold site of S, with 3 Mo at 1.99 to 2.00 Å and 1 F at 2.44 Å. One F lies on a 3-fold site of S, with 3 Mo at 2.29 Å and 1 C at 2.44 Å. Those two atoms are 2.44 Å apart.", "point_group": "C3v", "atoms_Å": {"C#1": "0.000 0.000 0.000", "F#2": "0.001 0.000 2.437", "Mo#3": "1.514 0.874 0.961", "Mo#4": "-1.515 0.874 0.961", "Mo#5": "-0.001 -1.749 0.965"}, "largest_force_left_eV/Å": 0.005}, "electrons_in_r²SCAN": {"net_spin_μB": 1, "moments_in_the_atoms'_spheres_μB": {"C#1": 0.16}, "least_gap_within_one_spin_at_the_k_point_eV": 0.59, "energies_of_other_net_spins_above_it_unrelaxed_eV": {"3 μB": 1.52}}, "top_of_the_host's_phonon_bands_in_r²SCAN": "476 cm⁻¹, from the force constants of a perfect cell of 120 sites. Those lack the long-range field of the longest longitudinal optical waves, which may lie higher, or in a gap. Without that field a gap among the optical bands can also close, and a mode in it then isn't listed.", "local_modes": [{"r²SCAN_wavenumber_cm⁻¹": 643, "degeneracy": 1, "lies": "35% above the host's phonon bands", "shares_of_its_kinetic_energy": {"C#1": 0.85, "F#2": 0.1, "Mo#5": 0.02}, "moves_for_a_longest_of_1": {"C#1": "0.01 0.03 -1.00", "F#2": "0.00 0.00 0.27", "Mo#4": "-0.04 0.02 0.03", "Mo#5": "0.00 -0.04 0.03"}, "changes_of_bonds_with_those_moves": {"C#1–Mo#3": 0.51, "C#1–Mo#4": 0.53, "C#1–Mo#5": 0.56, "C#1–F#2": 1.27, "F#2–Mo#5": 0.18, "F#2–Mo#3": 0.18, "F#2–Mo#4": 0.18}, "direction_of_C#1's_move": "2° from the c axis", "isotopes_in_r²SCAN": [{"change": "¹³C in place of ¹²C at C#1", "wavenumber_cm⁻¹": 622, "shift_cm⁻¹": -21.3}], "by_method_cm⁻¹": {"r²SCAN": 643, "HSE06": 647, "PBEsol": 641, "RPBE": 626}, "methods'_range_as_%_of_their_mean": 3.2}, {"r²SCAN_wavenumber_cm⁻¹": 629, "degeneracy": 2, "split_in_this_cell_into_cm⁻¹": [633, 625], "lies": "32% above the host's phonon bands", "shares_of_its_kinetic_energy": {"C#1": 0.93}, "isotopes_in_r²SCAN": [{"change": "¹³C in place of ¹²C at C#1", "wavenumber_cm⁻¹": 606, "shift_cm⁻¹": -23.0}], "by_method_cm⁻¹": {"r²SCAN": 633, "HSE06": 627, "PBEsol": 636, "RPBE": 628}, "methods'_range_as_%_of_their_mean": 1.3}], "light_atoms_in_r²SCAN": [{"atom": "C#1", "neighbours_Å": {"Mo#3": 1.995, "Mo#4": 1.996, "Mo#5": 1.997, "F#2": 2.437}, "principal_axes": [{"axis": "-1.00 -0.08 0.01", "force_constant_eV/Å²": 16.6, "own_wavenumber_cm⁻¹": 613, "quartiles_cm⁻¹": [630, 630, 630]}, {"axis": "-0.08 0.99 -0.12", "force_constant_eV/Å²": 16.2, "own_wavenumber_cm⁻¹": 606, "quartiles_cm⁻¹": [620, 620, 620]}, {"axis": "0.00 0.12 0.99", "force_constant_eV/Å²": 15.9, "own_wavenumber_cm⁻¹": 601, "quartiles_cm⁻¹": [640, 640, 640]}]}, {"atom": "F#2", "neighbours_Å": {"Mo#5": 2.286, "Mo#3": 2.288, "Mo#4": 2.289, "C#1": 2.437}, "principal_axes": [{"axis": "0.00 0.00 1.00", "force_constant_eV/Å²": 9.82, "own_wavenumber_cm⁻¹": 375, "quartiles_cm⁻¹": [320, 320, 380]}, {"axis": "0.92 0.39 0.00", "force_constant_eV/Å²": 2.63, "own_wavenumber_cm⁻¹": 194, "quartiles_cm⁻¹": [170, 200, 200]}, {"axis": "-0.39 0.92 0.00", "force_constant_eV/Å²": 2.54, "own_wavenumber_cm⁻¹": 191, "quartiles_cm⁻¹": [170, 200, 200]}]}], "bonds_by_method_Å": {"mean from C#1 to Mo#3, Mo#4 and Mo#5": {"r²SCAN": 1.996, "HSE06": 1.993, "PBEsol": 1.992, "RPBE": 2.001}, "mean from F#2 to Mo#5, Mo#3 and Mo#4": {"r²SCAN": 2.288, "HSE06": 2.279, "PBEsol": 2.294, "RPBE": 2.325}}, "host_crystal": {"primitive_cell_Å": ["3.1690 0.0000 0.0000", "-1.5845 2.7444 0.0000", "0.0000 0.0000 12.3240"], "supercell_matrices": {"72 sites": [[2, 4, 0], [2, -2, 0], [-1, 0, -1]]}}, "run_times": ["r²SCAN relaxation, force constants and local modes, in VASP, in the small cell (72 atoms): 3,522 s on 32 vCPUs (AMD EPYC).", "HSE06 relaxation and displacements, in VASP, in the small cell (72 atoms): 6,591 s on 32 vCPUs (Intel Xeon).", "PBEsol relaxation and displacements, in VASP, in the small cell (72 atoms): 1,253 s on 16 vCPUs (Intel Xeon).", "RPBE relaxation and displacements, in VASP, in the small cell (72 atoms): 1,647 s on 16 vCPUs (AMD EPYC).", "r²SCAN single point at another spin, in VASP, in the small cell (72 atoms): 262 s on 16 vCPUs (AMD EPYC)."]}